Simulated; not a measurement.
{"formula": "CoMn2O4", "space_group": "P1", "property": "band gap", "method": {"name": "HSE06, without phonons or spin–orbit coupling", "program": "dft", "known_error": "In our tests on 44 magnetic insulators of 3d metals, HSE06 missed the measured gap, mostly an edge of absorption, by 0.7 eV on average, and was usually too wide."}, "notes": ["Whether the gap is direct is judged in the zone of the magnetic cell, which is twice as large as the crystal's primitive cell and folds its bands.", "The remaining notes are on the crystal's structure and ground state.", "r²SCAN+U can choose the wrong magnetic order, or give one to a crystal that really has none."], "caution": "The crystal's structure or ground state is in some doubt; see the notes after the results.", "values": {"band_gap_eV": 2.04, "gap_type": "indirect", "least_direct_gap_eV": 2.09, "sizes_of_the_largest_moments_within_atomic_spheres_μB": {"Mn": 4.03, "Co": 2.53}}, "structure": {"cell": {"a": 6.17, "b": 6.175, "c": 8.097, "alpha": 90.05, "beta": 89.9, "gamma": 82.02}, "sites": [["Co", "1a", 0, 0, 0], ["Co", "1a", 0.0002, 0.4991, 0.2494], ["Co", "1a", 0.5017, 0.4995, 0.5024], ["Co", "1a", 0.752, 0.4966, 0.8781], ["Mn", "1a", 0.2486, -0.0002, 0.3741], ["Mn", "1a", 0.2498, 0.5031, 0.8789], ["Mn", "1a", 0.5014, -0.0014, 0.7525], ["Mn", "1a", 0.5035, 0.748, 0.127], ["Mn", "1a", 0.503, 0.2511, 0.1263], ["Mn", "1a", 0.7518, -0.0006, 0.3748], ["Mn", "1a", 1.0014, 0.7459, 0.6247], ["Mn", "1a", 0.9976, 0.2495, 0.6264], ["O", "1a", 0.0074, 0.2334, 0.3868], ["O", "1a", 0.2284, 0.0053, 0.6116], ["O", "1a", 0.2341, 0.5062, 0.6394], ["O", "1a", 0.2683, 0.4931, 0.1158], ["O", "1a", 0.2686, 0.9913, 0.1367], ["O", "1a", 0.4937, 0.7672, 0.3652], ["O", "1a", 0.5097, 0.7246, 0.8908], ["O", "1a", 0.5091, 0.232, 0.365], ["O", "1a", 0.4984, 0.2744, 0.8912], ["O", "1a", 0.733, 0.005, 0.1366], ["O", "1a", 0.7352, 0.5037, 0.1139], ["O", "1a", 0.7669, 0.4932, 0.6415], ["O", "1a", 0.7734, 0.9936, 0.6113], ["O", "1a", 1.0041, 0.7307, 0.8645], ["O", "1a", 0.9942, 0.7649, 0.386], ["O", "1a", 0.9943, 0.2676, 0.8653]], "relaxed_in": "r²SCAN+U (U = 2.3 eV on Co and 1.7 eV on Mn)", "starting_structure": "a calculated one from the Alexandria database"}, "ground_state": {"method": "r²SCAN+U", "program": "dft", "energy_above_hull_meV_per_atom": 29, "band_gap_eV": 0.76, "magnetic_order": "antiferromagnetic"}, "notes_on_the_results": {"notes": ["The remaining notes are on the crystal's structure and ground state.", "The crystal lies 29 meV per atom above another structure of this formula, one from the Materials Project in space group I4_1/amd."]}, "run_times": {"this_property": ["HSE06 single point with band energies (56 atoms, 12 k-points, bands at 6 k-points, spin-polarised): 6.3 min on 32 vCPUs (Intel Xeon)."]}}